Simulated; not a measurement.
{"material": "amorphous Si₆₀N₂₁B₁₁H₈ at 2.279 g/cm³", "nominal_atomic_percent": {"B": 11.0, "H": 8.0, "N": 21.0, "Si": 60.0}, "how_its_cells_were_made": "Learned potentials (NEPs) cooled 6 melts of about 106 atoms (starting temperature 2900 to 3400 K) at 6.4 to 7.4 K/ps, at the stated density. Of several coolings of each, the amorphous one of lowest energy was annealed by the learned potential PET-MAD. The amorphous ones were 5 from NEP89 and 1 from the NEP fitted to PBEsol. VASP, in r²SCAN+rVV10 without spin, then relaxed each glass's atoms at 0 K. Springs hindered gas molecules from forming while it was hot. The density is an input. So fast a quench leaves far more dangling bonds than a real film has, and the composition may really crystallise or unmix.", "caution": "Some of these results are doubtful; see the notes after them.", "cell": "Number 4 of 6. One cell's values scatter about the glass's.", "atoms_in_the_cell": {"B": 11, "H": 9, "N": 22, "Si": 63}, "structure": {"method": "A learned potential's quench, last relaxed in r²SCAN+rVV10 by our DFT code.", "cubic_cell_side_angstrom": 11.713, "positions_angstrom": {"B": [[6.7, 5.42, 7.92], [6.1, 1.95, 5.36], [4.3, 6.26, 7.45], [5.32, 3.92, 9.68], [5.18, 0.86, 4.35], [11.05, 8.14, 2.94], [5.61, 0.89, 8.04], [10.68, 5.71, 5.78], [8.96, 4.39, 7.16], [3.4, 0.42, 7.3], [0.55, 9.08, 2.03]], "H": [[5.75, 2.0, 6.53], [5.23, 8.83, 6.53], [5.84, 11.64, 7.36], [5.02, 11.42, 4.68], [7.32, 6.84, 5.19], [2.6, 8.45, 9.1], [5.77, 4.9, 5.91], [3.84, 11.13, 6.8], [4.23, 6.6, 4.44]], "N": [[5.73, 6.5, 7.65], [4.15, 1.26, 11.12], [7.79, 8.35, 7.23], [3.36, 6.03, 8.53], [9.9, 6.97, 5.71], [0.4, 5.67, 5.6], [9.46, 0.55, 8.84], [0.99, 2.42, 0.33], [6.33, 4.25, 8.7], [9.95, 4.46, 6.06], [1.78, 1.96, 9.32], [4.19, 1.07, 8.32], [8.04, 5.52, 7.34], [1.31, 4.5, 9.93], [6.77, 1.42, 8.77], [3.94, 3.62, 9.53], [11.34, 1.93, 7.32], [10.79, 2.71, 10.05], [8.88, 3.21, 8.0], [8.08, 3.22, 10.66], [2.16, 0.92, 6.78], [1.96, 3.77, 7.26]], "Si": [[0.5, 9.09, 6.35], [11.39, 7.93, 10.18], [8.26, 1.59, 5.26], [10.2, 10.94, 7.87], [11.52, 0.28, 4.16], [5.95, 3.92, 4.8], [7.8, 4.47, 3.49], [1.3, 7.19, 5.4], [7.81, 11.71, 8.95], [9.97, 6.89, 1.71], [9.54, 3.46, 4.66], [8.59, 9.86, 1.12], [1.95, 0.41, 5.12], [6.47, 5.92, 0.51], [3.41, 11.43, 11.56], [0.78, 2.91, 10.39], [9.41, 8.07, 11.43], [4.85, 8.72, 1.97], [7.24, 11.22, 11.3], [10.15, 2.13, 8.55], [10.68, 10.21, 2.56], [11.04, 2.39, 3.19], [2.61, 4.5, 8.76], [7.51, 2.99, 9.0], [1.32, 2.16, 7.62], [8.38, 9.98, 4.54], [6.1, 8.21, 7.57], [5.47, 8.51, 9.77], [3.35, 1.43, 3.63], [2.62, 9.51, 2.82], [10.35, 8.49, 4.86], [6.08, 0.89, 2.56], [7.79, 6.48, 2.37], [6.35, 3.17, 2.1], [4.41, 6.42, 1.49], [7.29, 7.45, 10.75], [0.26, 9.71, 8.69], [2.55, 6.94, 0.11], [9.9, 1.35, 1.45], [9.67, 3.08, 11.37], [2.45, 3.6, 3.45], [7.16, 8.75, 2.8], [6.54, 3.63, 11.44], [4.53, 4.5, 2.95], [8.27, 6.93, 6.32], [2.27, 9.91, 5.09], [10.48, 0.76, 6.17], [0.7, 5.83, 10.88], [3.53, 1.94, 9.65], [8.35, 0.43, 3.17], [3.44, 6.37, 5.67], [2.41, 0.02, 1.97], [3.42, 7.35, 9.71], [1.32, 10.86, 10.67], [5.71, 1.26, 0.24], [5.23, 9.93, 11.62], [1.09, 8.83, 0.15], [8.22, 10.05, 7.02], [1.82, 4.59, 5.69], [1.31, 7.43, 3.02], [0.78, 3.49, 1.77], [10.92, 4.95, 0.77], [0.49, 0.71, 0.69]]}}, "density": {"method": "It's an input.", "g_per_cm3": 2.28}, "pressure": {"method": "The static pressure at that density, in r²SCAN+rVV10 by our DFT code.", "known_error": "It was within 1.5 GPa of VASP's in 19 films. It depends on the quench, and isn't a prediction of a deposited film's stress.", "gpa": -2.1}, "thermal_conductivity": {"method": "Calculated by the harmonic theory of Allen and Feldman, in r²SCAN+rVV10 without spin, by our plane-wave PAW DFT code. That relaxed the cell's atoms again at its volume, to 0.003 eV/Å, and found its force constants by perturbation theory, at 500 eV and the k-point (¼, ¼, ¼). They were interpolated to 4×4×4 wavevectors. The long-ranged forces of the Born charges are left out in this cell, where the filled and empty levels at that k-point, which may be a defect's, lie within 0.5 eV, and the levels there are smeared by 0.05 eV. A mode's diffusivity sums its couplings to the others by the heat flux, and we gave that sum's delta function a Gaussian's standard deviation of 1.3 meV, which is four spacings of the lower half of the modes. The modes have Bose–Einstein statistics, and the structure is frozen at every temperature. Anharmonicity, the long free paths of sound waves, any electrons' heat and a film's interfaces are left out.", "known_error": "It failed its check, and can read far too low. For 17 films of silicon nitride, silicon and carbon at room temperature, it gave a median 0.7 of the measured value, and 0.4 to 1.0 for eight in ten. It told them apart no better than one constant does. Hydrogenated silicon came out at a third of the measured value, and a bulk diamond-like carbon at under a tenth. Three carbon films read 0.8 to 1.5 at room temperature, and 0.4 to 0.9 at 100 K.", "cautions": ["Some of these results are doubtful; see the notes after them."], "at_300_k_w_per_m_k": 0.691, "along_x_y_and_z_at_300_k_w_per_m_k": [0.876, 0.599, 0.597], "by_temperature_w_per_m_k": {"100 K": 0.379, "150 K": 0.518, "200 K": 0.603, "250 K": 0.656, "300 K": 0.691, "400 K": 0.731, "500 K": 0.752, "600 K": 0.765}, "notes_on_the_results": {"cautions": ["In this cell, halving or doubling the Gaussian changes the value at 100 K by 12%."]}}, "notes_on_the_results": {"caution": ["Some or all of this glass's cells have partly unmixed, into domains about as wide as a cell. So the values can depend on the cell's size, and needn't be a uniform glass's."]}, "run_times": ["r²SCAN+rVV10 relaxation, perturbation theory and Allen–Feldman sums in our DFT code (105 atoms): 637 s on 16 vCPUs (AMD EPYC)."]}